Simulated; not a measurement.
{"formula": "YFeSn3", "space_group": "Amm2", "property": "altermagnetism and spin splitting", "method": {"name": "r²SCAN", "program": "dft", "known_error": "Its classing of a given order agreed with a second analysis for all 137 antiferromagnets in our tests, so it is as sure as the calculated order and structure."}, "notes": ["These values belong to the calculated collinear order, which may well not be the real one, and another order would have others.", "In the calculated order, spins are opposed in half of the Fe–Fe pairs at 4.48 Å and in all at 6.33 Å. The real crystal's pattern can be another.", "The values leave out spin–orbit coupling.", "The remaining notes are on the crystal's structure and ground state.", "r²SCAN puts the magnetic metals Cr, Fe and Co too low in energy beside many of their compounds, so one that has been made can seem unstable, most of all where that element is among its competing phases. r²SCAN puts grey tin, the reference for Sn, about 0.1 eV per atom too far below white tin, the metal (against the real difference in Mehl et al., arXiv:2010.07168). So a metal's formation energy can be about 0.1 eV too high for each Sn atom, as our fit to measured intermetallics also finds, with a wide scatter. That changes its energy above the hull only where elemental Sn is a competing phase.", "r²SCAN can give a metal moments that are too large, or that the real one lacks, and can choose the wrong order."], "structure": {"cell": {"a": 4.478, "b": 4.474, "c": 12.031}, "sites": [["Y", "2a", 0, 0, 0], ["Fe", "2a", 0, 0, 0.3218], ["Sn", "2a", 0, 0, 0.7093], ["Sn", "2b", 0.5, 0, 0.1903], ["Sn", "2b", 0.5, 0, 0.4413]], "relaxed_in": "r²SCAN", "starting_structure": "a guess, made by putting other elements into a known structure and scaling its cell"}, "values": {"is_altermagnet": false, "largest_spin_moment_within_a_sphere_μB": 2.58}, "ground_state": {"method": "r²SCAN", "program": "dft", "energy_above_hull_meV_per_atom": 171, "magnetic_order": "antiferromagnetic"}, "notes_on_the_results": {"notes": ["It isn't an altermagnet, since a translation takes one spin's atoms to the other's, which makes the two spins' bands the same at every k-point. None of the orders that were searched is one.", "The remaining notes are on the crystal's structure and ground state.", "The crystal's relaxation began in space group I4mm with 5 atoms in the primitive cell, and didn't keep that symmetry."]}}